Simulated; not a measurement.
{"formula": "CaCoN3", "space_group": "C2/m", "property": "refractive index and optical absorption", "method": {"name": "r²SCAN by independent particles, moved to HSE06's gap, without excitons, local fields, phonons or spin–orbit coupling", "program": "dft", "known_error": "We have no test on magnets, and in our tests on 54 other crystals with direct gaps over 1.2 eV, it missed the refractive index measured below the gap by 3% on average."}, "notes": ["HSE06 can open a false gap in a magnetic chalcogenide, pnictide or intermetallic compound of V, Cr, Fe, Co or Ni that is really a metal, or make a real gap far too wide: in one of our tests three times the measured one.", "The onsets share the error of HSE06's gap. In our tests on 44 magnetic insulators of 3d metals, HSE06 missed the measured gap, mostly an edge of absorption, by 0.7 eV on average, and was usually too wide.", "The remaining notes are on the crystal's structure and ground state.", "r²SCAN can choose the wrong magnetic order, or give one to a crystal that really has none."], "caution": "Some of these results are doubtful; see the notes after them.", "structure": {"cell": {"a": 11.216, "b": 3.69, "c": 7.451, "beta": 107.27}, "sites": [["Ca", "4i", 0.1752, 0, 0.3034], ["Co", "4i", 0.4557, 0, 0.3474], ["N", "4i", 0.3524, 0, 0.9481], ["N", "4i", 0.3769, 0, 0.5298], ["N", "4i", 0.3906, 0, 0.1108]], "relaxed_in": "r²SCAN", "starting_structure": "a calculated one from the Open Quantum Materials Database"}, "values": {"refractive_index_at_long_wavelengths": 2.56, "electronic_permittivity": 6.98, "refractive_index_at_589_nm": 2.9, "refractive_index_at_589_nm_by_polarisation": {"nearly perpendicular to the ac plane": 2.02, "at 10° from a": 2.49, "nearly perpendicular to the ab plane": 4.18}, "birefringence_at_long_wavelengths": 1.507, "birefringence_at_589_nm": 2.162, "abbe_number": null, "onset_of_direct_absorption_at_1_per_μm_eV": 1.89, "onset_above_band_gap_eV": 0.27, "onset_of_direct_absorption_at_10_per_μm_eV": 2.56, "direct_absorption_at_589_nm_per_μm": 8.0, "efficiency_of_an_ideal_solar_cell_0.5_μm_thick_by_direct_absorption_percent": 20.6}, "ground_state": {"method": "r²SCAN", "program": "dft", "energy_above_hull_meV_per_atom": 29, "magnetic_order": "antiferromagnetic"}, "notes_on_the_results": {"notes": ["Every transition is moved up by 1.33 eV, which makes the least direct gap 1.89 eV, as in HSE06. The band gap in HSE06 is 1.61 eV, and without phonons nothing is absorbed between the two.", "The transition across r²SCAN's least direct gap is weak: its Kane energy 2|p|²/m is 0.02 eV, as a mean over polarisations. The first transition at that point whose mean Kane energy is 1 eV or more lies 0.81 eV higher.", "The polarisations' onsets lie close together: their spread, from where one reaches 1 per μm to where all do, is 0.06 eV.", "Up to 9 eV, the mean ε₂, smoothed, has 5 peaks, of which the lowest in energy and the most prominent are 1.8 at 2.1 eV, 11 at 4.1 eV, 7.6 at 5.1 eV and 7.1 at 6.4 eV.", "Light of 589 nm lies above the direct gap, so the index there is the real part of a complex one, which we haven't tested and which can change fast with the wavelength. The mean index rises by 0.2773 from 656 to 486 nm, for an Abbe number of 6.8, which doesn't count, since the crystal absorbs at or near those wavelengths.", "The mean indices, the absorption, its onsets and the efficiency are from n and k averaged over the three principal polarisations, whose permittivities are the eigenvalues of the complex tensor. The electronic permittivity is the mean of those eigenvalues in the static limit, and so needn't be the mean index squared. At 589 nm the three polarisations have indices of 2.02, 2.50 and 4.18, and coefficients 4πk/λ of 2.5, 19 and 2.4 per μm. Where the polarisations differ much, a real film or powder can be far from their mean, depending on its grains' size and orientation.", "Sunlight (AM1.5G) offers 25.0 mA/cm² above the band gap of 1.61 eV, of which a film 500 nm thick on a mirror, with no reflection at its front, absorbs 17.1 by direct transitions. With only the radiative loss of a perfect absorber with that gap, a film's efficiency would be 20.6%. That is as uncertain as the absorption near the edge.", "The shift exceeds the gap that it corrects, so the strength of the absorption near the edge is uncertain. Where that absorption is strong, the index is uncertain too, even at long wavelengths. In a magnet one shift for all transitions is crude, and those within an ion's own shell, which colour many such crystals, are missing. Its magnetic order, with its orbitals, has less symmetry than the given structure, and so adds to any difference between polarisations. Domains, or warmth, would average that part out.", "The remaining notes are on the crystal's structure and ground state.", "Without a U, the gap in r²SCAN of a compound with moments on an open d shell can be several times too narrow."]}, "run_times": {"this_property": ["HSE06 single point with band energies (20 atoms, 36 k-points, bands at 10 k-points, spin-polarised): 88 s on 16 vCPUs (AMD EPYC).", "r²SCAN single point with independent-particle optics, 2 runs (20 atoms, 144 k-points, spin-polarised): 57 s (1 k-point for the optics, 67 empty bands) and 13 min (103 empty bands) on 16 vCPUs (AMD EPYC).", "Together these used 4.2 vCPU-hours."]}}